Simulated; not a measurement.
{"formula": "FrIn3Br8", "space_group": "P-3m1", "property": "refractive index and optical absorption", "method": {"name": "r²SCAN+rVV10 by independent particles, moved to HSE06's gap, without excitons, local fields, phonons or spin–orbit coupling", "program": "dft", "known_error": "In our tests on 54 crystals with direct gaps over 1.2 eV, it missed the refractive index measured below the gap by 3% on average, while Abbe numbers were about a quarter too high, and absorption near the edge was often only half the measured."}, "notes": ["The onsets share the error of HSE06's gap. In our tests on 31 oxides and halides of Zn, Cd, Ga, In, Ge, Sn or Sb, HSE06's gap was nearly always narrower than the measured one, by 0.55 eV on average.", "The remaining notes are on the crystal's structure and ground state.", "Nearly all the compounds of Fr from which the hull is built are copies of like elements' compounds, so a missing competing phase is likelier than usual.", "The gap of a halide in r²SCAN+rVV10 is typically 25 to 35% too narrow, by our tests."], "caution": "Some of these results are doubtful; see the notes after them.", "values": {"refractive_index_at_long_wavelengths": 1.78, "electronic_permittivity": 3.16, "refractive_index_at_589_nm": 1.86, "refractive_index_at_589_nm_by_polarisation": {"across c": 1.83, "along c": 1.93}, "birefringence_at_long_wavelengths": 0.073, "birefringence_at_589_nm": 0.107, "abbe_number": 10, "onset_of_direct_absorption_at_1_per_μm_eV": 3.02, "onset_above_band_gap_eV": 0.33, "onset_of_direct_absorption_at_10_per_μm_eV": 3.54, "direct_absorption_at_589_nm_per_μm": 0, "efficiency_of_an_ideal_solar_cell_0.5_μm_thick_by_direct_absorption_percent": 3.8}, "structure": {"cell": {"a": 7.899, "c": 10.608}, "sites": [["Fr", "1a", 0, 0, 0], ["In", "1b", 0, 0, 0.5], ["In", "2d", "1/3", "2/3", 0.1949], ["Br", "2d", "1/3", "2/3", 0.9588], ["Br", "6i", 0.1615, 0.8385, 0.2818]], "relaxed_in": "r²SCAN+rVV10", "starting_structure": "a guess, made by putting other elements into another crystal's structure, with its cell estimated from like compounds, by learned potentials and a fit to DFT's volumes"}, "ground_state": {"method": "r²SCAN+rVV10", "program": "dft", "energy_above_hull_meV_per_atom": 106, "magnetic_order": "none"}, "notes_on_the_results": {"notes": ["Every transition is moved up by 0.47 eV, which makes the least direct gap 3.00 eV, as in HSE06. The band gap in HSE06 is 2.69 eV, and without phonons nothing is absorbed between the two.", "The transition across r²SCAN+rVV10's least direct gap, at A, is allowed: its Kane energy 2|p|²/m is 1.87 eV, as a mean over polarisations (0.00 across c and 5.6 along c).", "Some polarisation reaches 1 per μm at 3.00 eV, and at 3.48 eV all of them do, a spread of 0.48 eV. By axis, it is first reached at 3.48 eV across c and 3.00 eV along c.", "Up to 10 eV, the mean ε₂, smoothed by 0.1 eV, has peaks of 2.7 at 3.7 eV, 3.3 at 5.2 eV, 2.8 at 6.5 eV and 2.7 at 9.1 eV.", "Sunlight (AM1.5G) offers 4.1 mA/cm² above the band gap of 2.69 eV, of which a film 500 nm thick on a mirror, with no reflection at its front, absorbs 1.7 by direct transitions. With only the radiative loss of a perfect absorber with that gap, a film's efficiency would be 3.8%. With so indirect a gap a real film also absorbs with a phonon's help, as silicon does, and could be far more efficient.", "Spin–orbit coupling, which is left out, narrows the least direct gap by 0.06 eV, and may move the onsets by as much."]}, "run_times": {"this_property": ["HSE06 single point with band energies (12 atoms, 18 k-points, bands at 2 k-points): 24 s on 32 vCPUs (Intel Xeon).", "r²SCAN+rVV10 single point with independent-particle optics, 2 runs (12 atoms, 36 k-points): 73 s (1 k-point for the optics, 35 empty bands) and 6.6 min (94 empty bands, k·p interpolation between the k-points) on 4 vCPUs (Intel Xeon).", "Together these used 44 vCPU-minutes."]}}